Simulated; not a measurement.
{"formula": "Ca2ZnF6", "space_group": "P2_1/c", "property": "infrared spectrum", "method": {"name": "r²SCAN, from the harmonic vibrations at Γ and the Born charges", "program": "dft", "known_error": "In our tests of r²SCAN on 200 measured infrared and Raman lines of 41 crystals, half of the frequencies were within 1.6% and nine in ten within 7%, soft ones worst, but no intensity was compared with a measurement."}, "notes": ["By symmetry, the optical modes are 12Ag + 12Bg, seen in Raman spectra alone; and 14Au + 13Bu, seen in infrared spectra alone.", "Only a few kinds of bond are examined in naming a mode's motion, so it may also stretch others.", "The lines are at their harmonic, transverse frequencies. Stability away from Γ wasn't calculated. Intensities are areas, averaged over directions and for a mole of the formula as it's written. A relative one has the largest as 100, and is null where symmetry forbids the line. Brackets give the direction of the field that is absorbed. Only the main shares of the kinetic energy are given.", "The remaining notes are on the crystal's structure and ground state.", "The gap of a halide in r²SCAN is typically 25 to 35% too narrow, by our tests."], "caution": "Some of these results are doubtful; see the notes after them.", "structure": {"cell": {"a": 5.456, "b": 5.793, "c": 8.961, "beta": 119.14}, "sites": [["Ca", "4e", 0.3095, 0.0907, 0.767], ["Zn", "2a", 0, 0, 0], ["F", "4e", 0.0593, 0.083, 0.2282], ["F", "4e", 0.2621, 0.7176, 0.0989], ["F", "4e", 0.355, 0.1728, 0.0538]], "relaxed_in": "r²SCAN", "starting_structure": "a calculated one from the Alexandria database"}, "values": {"infrared_active_lines": 27, "strongest_line_cm-1": 346, "its_intensity_km_per_mol": 438, "total_intensity_km_per_mol": 2240, "highest_polar_longitudinal_frequency_cm-1": 502, "lines": [{"frequency_cm-1": 91, "symmetry": "Au (∥ b)", "relative_intensity": 1, "raman_active": false, "kinetic_energy": "F 41%, Zn 36%, Ca 23%", "motion": "shifts ZnF₆ groups"}, {"frequency_cm-1": 97, "symmetry": "Bu (⊥ b)", "relative_intensity": 4, "raman_active": false, "kinetic_energy": "Zn 64%, F 30%", "motion": "shifts ZnF₆ groups"}, {"frequency_cm-1": 97, "symmetry": "Bg", "relative_intensity": null, "raman_active": true, "kinetic_energy": "F 81%, Ca 19%", "motion": "turns ZnF₆ groups"}, {"frequency_cm-1": 106, "symmetry": "Ag", "relative_intensity": null, "raman_active": true, "kinetic_energy": "F 67%, Ca 33%", "motion": "turns ZnF₆ groups"}, {"frequency_cm-1": 116, "symmetry": "Au (∥ b)", "relative_intensity": 3, "raman_active": false, "kinetic_energy": "Ca 62%, Zn 19%, F 19%"}, {"frequency_cm-1": 126, "symmetry": "Au (∥ b)", "relative_intensity": 0, "raman_active": false, "kinetic_energy": "F 52%, Zn 47%", "motion": "shifts ZnF₆ groups"}, {"frequency_cm-1": 130, "symmetry": "Bg", "relative_intensity": null, "raman_active": true, "kinetic_energy": "Ca 59%, F 41%"}, {"frequency_cm-1": 143, "symmetry": "Ag", "relative_intensity": null, "raman_active": true, "kinetic_energy": "F 55%, Ca 45%"}, {"frequency_cm-1": 163, "symmetry": "Ag", "relative_intensity": null, "raman_active": true, "kinetic_energy": "F 56%, Ca 44%"}, {"frequency_cm-1": 164, "symmetry": "Au (∥ b)", "relative_intensity": 3, "raman_active": false, "kinetic_energy": "F 63%, Zn 31%", "motion": "bends ZnF₆ groups"}, {"frequency_cm-1": 165, "symmetry": "Bu (⊥ b)", "relative_intensity": 43, "raman_active": false, "kinetic_energy": "F 57%, Ca 39%"}, {"frequency_cm-1": 181, "symmetry": "Bg", "relative_intensity": null, "raman_active": true, "kinetic_energy": "F 73%, Ca 27%"}, {"frequency_cm-1": 183, "symmetry": "Bu (⊥ b)", "relative_intensity": 0, "raman_active": false, "kinetic_energy": "F 40%, Zn 35%, Ca 26%", "motion": "bends ZnF₆ groups"}, {"frequency_cm-1": 184, "symmetry": "Au (∥ b)", "relative_intensity": 1, "raman_active": false, "kinetic_energy": "F 81%", "motion": "bends ZnF₆ groups"}, {"frequency_cm-1": 194, "symmetry": "Bu (⊥ b)", "relative_intensity": 26, "raman_active": false, "kinetic_energy": "F 51%, Ca 32%, Zn 17%"}, {"frequency_cm-1": 197, "symmetry": "Au (∥ b)", "relative_intensity": 3, "raman_active": false, "kinetic_energy": "Zn 42%, Ca 31%, F 27%"}, {"frequency_cm-1": 205, "symmetry": "Ag", "relative_intensity": null, "raman_active": true, "kinetic_energy": "F 65%, Ca 35%"}, {"frequency_cm-1": 211, "symmetry": "Bg", "relative_intensity": null, "raman_active": true, "kinetic_energy": "F 88%"}, {"frequency_cm-1": 213, "symmetry": "Bu (⊥ b)", "relative_intensity": 19, "raman_active": false, "kinetic_energy": "F 79%, Zn 20%", "motion": "bends ZnF₆ groups"}, {"frequency_cm-1": 220, "symmetry": "Au (∥ b)", "relative_intensity": 24, "raman_active": false, "kinetic_energy": "F 70%, Ca 20%"}, {"frequency_cm-1": 222, "symmetry": "Bg", "relative_intensity": null, "raman_active": true, "kinetic_energy": "F 90%"}, {"frequency_cm-1": 225, "symmetry": "Ag", "relative_intensity": null, "raman_active": true, "kinetic_energy": "F 97%"}, {"frequency_cm-1": 225, "symmetry": "Bu (⊥ b)", "relative_intensity": 4, "raman_active": false, "kinetic_energy": "F 56%, Zn 34%", "motion": "bends ZnF₆ groups"}, {"frequency_cm-1": 226, "symmetry": "Ag", "relative_intensity": null, "raman_active": true, "kinetic_energy": "F 87%", "motion": "turns ZnF₆ groups"}, {"frequency_cm-1": 243, "symmetry": "Ag", "relative_intensity": null, "raman_active": true, "kinetic_energy": "Ca 69%, F 31%"}, {"frequency_cm-1": 249, "symmetry": "Au (∥ b)", "relative_intensity": 12, "raman_active": false, "kinetic_energy": "F 84%", "motion": "bends ZnF₆ groups"}, {"frequency_cm-1": 260, "symmetry": "Bu (⊥ b)", "relative_intensity": 43, "raman_active": false, "kinetic_energy": "F 82%", "motion": "bends ZnF₆ groups"}, {"frequency_cm-1": 264, "symmetry": "Bg", "relative_intensity": null, "raman_active": true, "kinetic_energy": "F 89%"}, {"frequency_cm-1": 273, "symmetry": "Bu (⊥ b)", "relative_intensity": 88, "raman_active": false, "kinetic_energy": "F 62%, Ca 34%"}, {"frequency_cm-1": 283, "symmetry": "Au (∥ b)", "relative_intensity": 10, "raman_active": false, "kinetic_energy": "Ca 47%, F 41%"}, {"frequency_cm-1": 284, "symmetry": "Bg", "relative_intensity": null, "raman_active": true, "kinetic_energy": "F 66%, Ca 34%"}, {"frequency_cm-1": 287, "symmetry": "Bg", "relative_intensity": null, "raman_active": true, "kinetic_energy": "Ca 72%, F 28%"}, {"frequency_cm-1": 290, "symmetry": "Ag", "relative_intensity": null, "raman_active": true, "kinetic_energy": "F 74%, Ca 26%"}, {"frequency_cm-1": 308, "symmetry": "Ag", "relative_intensity": null, "raman_active": true, "kinetic_energy": "F 97%", "motion": "bends ZnF₆ groups"}, {"frequency_cm-1": 314, "symmetry": "Ag", "relative_intensity": null, "raman_active": true, "kinetic_energy": "F 90%", "motion": "stretches Zn–F antisymmetrically"}, {"frequency_cm-1": 316, "symmetry": "Bu (⊥ b)", "relative_intensity": 11, "raman_active": false, "kinetic_energy": "Ca 59%, F 31%"}, {"frequency_cm-1": 324, "symmetry": "Au (∥ b)", "relative_intensity": 7, "raman_active": false, "kinetic_energy": "F 78%, Ca 19%"}, {"frequency_cm-1": 344, "symmetry": "Bu (⊥ b)", "relative_intensity": 47, "raman_active": false, "kinetic_energy": "F 81%", "motion": "stretches Zn–F antisymmetrically"}, {"frequency_cm-1": 345, "symmetry": "Bg", "relative_intensity": null, "raman_active": true, "kinetic_energy": "F 77%, Ca 23%"}, {"frequency_cm-1": 346, "symmetry": "Au (∥ b)", "relative_intensity": 100, "raman_active": false, "kinetic_energy": "F 57%, Ca 29%"}, {"frequency_cm-1": 353, "symmetry": "Ag", "relative_intensity": null, "raman_active": true, "kinetic_energy": "F 82%, Ca 18%", "motion": "bends ZnF₆ groups"}, {"frequency_cm-1": 358, "symmetry": "Bg", "relative_intensity": null, "raman_active": true, "kinetic_energy": "F 84%, Ca 16%"}, {"frequency_cm-1": 359, "symmetry": "Au (∥ b)", "relative_intensity": 2, "raman_active": false, "kinetic_energy": "F 93%", "motion": "bends ZnF₆ groups"}, {"frequency_cm-1": 390, "symmetry": "Bu (⊥ b)", "relative_intensity": 20, "raman_active": false, "kinetic_energy": "F 84%"}, {"frequency_cm-1": 391, "symmetry": "Bu (⊥ b)", "relative_intensity": 4, "raman_active": false, "kinetic_energy": "F 87%"}, {"frequency_cm-1": 395, "symmetry": "Bg", "relative_intensity": null, "raman_active": true, "kinetic_energy": "F 93%", "motion": "bends ZnF₆ groups"}, {"frequency_cm-1": 397, "symmetry": "Au (∥ b)", "relative_intensity": 9, "raman_active": false, "kinetic_energy": "F 82%, Zn 15%", "motion": "stretches Zn–F antisymmetrically"}, {"frequency_cm-1": 423, "symmetry": "Bu (⊥ b)", "relative_intensity": 25, "raman_active": false, "kinetic_energy": "F 71%, Zn 26%", "motion": "stretches Zn–F antisymmetrically"}, {"frequency_cm-1": 438, "symmetry": "Au (∥ b)", "relative_intensity": 0, "raman_active": false, "kinetic_energy": "F 69%, Zn 29%", "motion": "stretches Zn–F antisymmetrically"}, {"frequency_cm-1": 440, "symmetry": "Ag", "relative_intensity": null, "raman_active": true, "kinetic_energy": "F 99%", "motion": "stretches Zn–F symmetrically"}, {"frequency_cm-1": 461, "symmetry": "Bg", "relative_intensity": null, "raman_active": true, "kinetic_energy": "F 90%", "motion": "stretches Zn–F symmetrically"}]}, "ground_state": {"method": "r²SCAN", "program": "dft", "energy_above_hull_meV_per_atom": 76, "magnetic_order": "none"}, "notes_on_the_results": {"notes": ["The second strongest line, at 273 cm⁻¹, is 88% as strong as the strongest, so a small error could make them change places.", "The Born charges, as means over directions and each element's atoms, are 2.34 for Ca, 2.09 for Zn and −1.13 for F. A line's dipole needn't follow from the mean Born charges, since their principal values run from −1.52 to −0.73 for F."]}, "run_times": {"this_property": ["r²SCAN DFPT Γ-point phonons, permittivity and Born charges with their ground state (18 atoms, 36 k-points, further k-points of its own for the field's response): 59 s on 16 vCPUs (Intel Xeon)."]}}